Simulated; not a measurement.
{"formula": "TiMnPd2", "space_group": "I4/mmm", "property": "altermagnetism and spin splitting", "method": {"name": "r²SCAN", "program": "dft", "known_error": "Its classing of a given order agreed with a second analysis for all 137 antiferromagnets in our tests, so it is as sure as the calculated order and structure."}, "notes": ["The remaining notes are on the crystal's structure and ground state.", "r²SCAN can give a metal moments that are too large, or that the real one lacks, and can choose the wrong order."], "structure": {"cell": {"a": 4.001, "c": 7.507}, "sites": [["Ti", "2a", 0, 0, 0], ["Mn", "2b", 0, 0, 0.5], ["Pd", "4d", 0, 0.5, 0.25]], "relaxed_in": "r²SCAN", "starting_structure": "a calculated one from the Alexandria database"}, "values": {"is_altermagnet": false, "largest_spin_moment_within_a_sphere_μB": 4.03}, "ground_state": {"method": "r²SCAN", "program": "dft", "energy_above_hull_meV_per_atom": 18, "magnetic_order": "antiferromagnetic"}, "notes_on_the_results": {"notes": ["In the calculated order, spins are parallel out to 4.00 Å, and opposed in all of the Mn–Mn pairs at 4.70 Å and in none at 5.66 Å. The real crystal's pattern can be another.", "It isn't an altermagnet, since a translation takes one spin's atoms to the other's, which makes the two spins' bands the same at every k-point. None of the orders that were searched is one."]}}